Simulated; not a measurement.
{"formula": "RbLiCu2Cl4", "space_group": "I222", "property": "Bader charges", "method": {"name": "r²SCAN+rVV10, with Bader's analysis of the density", "program": "our DFT code", "known_error": "In our tests on over 100 crystals, our DFT code's and VASP's mean charges of an element differed by 0.01 e in the median, and by about 0.3 e at most, in perchlorates, where our DFT code's match a calculation with all the electrons."}, "notes": ["A Bader charge is not an oxidation state: in a salt it's usually smaller, and in an alloy it also counts how the atoms share the space.", "Our own script averages the atoms' charges, and gives any maximum of the density on a bond between two like atoms of a non-metal or metalloid to those atoms.", "The remaining notes are on the crystal's structure and ground state.", "r²SCAN binds monovalent Cu in halides too weakly against divalent Cu and the metal, by 0.3 to 0.5 eV for each Cu atom in our tests against measurement. So it makes the real CuCl, CuBr and CuI unstable, and halides with less Cu too stable.", "r²SCAN+rVV10 puts Cu's and Ag's filled d levels too high, so such a compound's gap is typically 1 to 2 eV too narrow, and can close."], "values": {"mean_charges_e": {"Rb": 0.86, "Li": 0.9, "Cu": 0.55, "Cl": -0.72}, "mean_basin_volumes_Å3": {"Rb": 26.2, "Li": 3.6, "Cu": 17.0, "Cl": 31.2}}, "structure": {"cell": {"a": 6.345, "b": 7.455, "c": 8.177}, "sites": [["Rb", "2a", 0, 0, 0], ["Li", "2c", 0, 0, 0.5], ["Cu", "4j", 0, 0.5, 0.1564], ["Cl", "8k", 0.229, 0.1699, 0.3306]], "relaxed_in": "r²SCAN+rVV10", "starting_structure": "a calculated one from the Alexandria database"}, "ground_state": {"method": "r²SCAN+rVV10", "program": "our DFT code", "energy_above_hull_meV_per_atom": 41, "magnetic_order": "none"}, "notes_on_the_results": {"notes": ["The basins leave out 2% of the cell, where the density is under 0.001 electrons per bohr³."]}, "run_times": {"this_property": ["Our DFT code, r²SCAN+rVV10 single point with Bader charges (8 atoms, 6×6×6 k-mesh): 28 s on 4 vCPUs (Intel Xeon)."]}}